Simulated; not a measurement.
{"formula": "Be", "space_group": "P6_3/mmc", "property": "the optical frequencies, with the atoms that move in each", "method": {"name": "lattice dynamics at Γ, starting from the crystal as relaxed in r²SCAN+D4", "program": "our DFT code", "run_in": "r²SCAN+D4", "as_run": ["Our DFT code calculated the vibrations at Γ from displacements in r²SCAN+D4, for the relaxed crystal."], "in_general": "The harmonic frequencies at the zone centre of the primitive cell are calculated in the ground state's own method and magnetic order, for a metal or an insulator. They leave out the longitudinal shift, anharmonicity and the rest of the zone, so they can't show that a crystal is stable. Against 15 or more crystals' measurements, r²SCAN's and HSE06's highest frequency was typically 2 or 3% off, more if soft. Our DFT code gives the force constants, or VASP the forces on displaced atoms, from which our own scripts take them. The scripts impose the crystal's symmetry and the acoustic sum rule, and find the modes."}, "notes": ["Our DFT code calculated the vibrations at Γ from displacements in r²SCAN+D4, for the relaxed crystal."], "structure": {"cell": {"a": 2.256, "c": 3.564}, "sites": [["Be", "2c", "1/3", "2/3", 0.25]], "relaxed_in": "r²SCAN+D4", "starting_structure": "a measured one from the Crystallography Open Database"}, "values": {"lowest_optical_vibration_at_Γ_in_cm⁻¹": 477, "highest_vibration_at_Γ_without_the_longitudinal_shift_in_cm⁻¹": 716}, "notes_on_the_results": {"notes": ["Optical vibrations at Γ in cm⁻¹: 477 (×2), 716.", "The root mean square of all the frequencies at Γ, with the three acoustic ones as zero, is 402 cm⁻¹."]}, "run_times": {"this_calculation": ["Our DFT code, r²SCAN+D4 finite-difference Γ-point phonons with their ground state (2 atoms, 15,138 k-points): 15 s on 16 vCPUs (AMD EPYC)."]}}